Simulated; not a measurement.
{"formula": "SrCrN2", "space_group": "P2_1/c", "property": "orbital make-up of the electronic states", "method": {"name": "r²SCAN, with Löwdin's projections of the states", "program": "our DFT code", "known_error": "In our tests on 61 crystals, our DFT code and VASP agreed within 0.05 eV on a centre and 1 point on a share nine times in ten, but another choice of orbitals often changes a share by 10 to 60% of itself, and typically moves a centre by 0.1 eV, or by 0.3 for an early metal's d and 0.7 for a metal's p."}, "notes": ["Our DFT code projects the states on free atoms' orbitals, made orthogonal by Löwdin's method, and our own script averages over energy, so counts and shares are approximate.", "A shell's centre is the mean energy of the middle 80% of its filled states, over all its element's atoms, and its marks are the means around their 10% and 90% points. Its count includes its share of the bonds, so a formally empty shell has one too.", "What a shell has below the lowest energy that is counted, as in the 2s bands of N, O and F, is left out, so its count can be short.", "Energies are from the valence-band top, and states are counted down to −12 eV. A shell may have gaps between its marks, so its centre is a mean and needn't be a level. Weight in a distant band can pull a mark far out, and the centre too.", "The shares of the highest filled and the lowest empty state are means over any states that are degenerate with them. Those within 0.3 eV can differ, since a flatter band nearby can outweigh that state.", "The rest of the states lies in shells that aren't named, such as most elements' outer s, or in no orbital, as between the atoms. Most metals' empty p shells aren't projected on, so their neighbours' counts and shares take in part of that weight.", "The empty d shell of Sr is projected on for the shares, and not for the counts.", "The d shell of Sr is wide enough to take in part of the neighbours' states, so its weight in the filled states can be too high.", "The remaining notes are on the crystal's structure and ground state.", "r²SCAN can choose the wrong magnetic order, or give one to a crystal that really has none."], "caution": "The crystal's structure or ground state is in some doubt; see the notes after the results.", "values": {"filled_shells": {"Cr 3d": {"electrons_per_atom": 4.4, "centre_eV": -3.59, "lower_mark_eV": -5.6, "upper_mark_eV": -0.6}, "N 2p": {"electrons_per_atom": 4.3, "centre_eV": -4.19, "lower_mark_eV": -5.5, "upper_mark_eV": -2.3}}, "shares_within_0.3_eV_of_the_valence_band_top_percent": {"Cr 3d": 66, "N 2p": 22, "Sr 4d": 7, "the rest": 5}, "shares_within_0.3_eV_of_the_conduction_band_bottom_percent": {"Cr 3d": 63, "N 2p": 20, "Sr 4d": 10, "the rest": 7}, "shares_of_the_highest_filled_state_percent": {"Cr 3d": 66, "N 2p": 22, "Sr 4d": 6, "the rest": 6}, "shares_of_the_lowest_empty_state_percent": {"Cr 3d": 69, "N 2p": 15, "Sr 4d": 9, "the rest": 7}}, "structure": {"cell": {"a": 6.003, "b": 7.542, "c": 5.708, "beta": 113.14}, "sites": [["Sr", "4e", 0.1633, 0.0817, 0.3193], ["Cr", "4e", 0.3937, 0.6388, 0.4145], ["N", "4e", 0.2938, 0.7043, 0.088], ["N", "4e", 0.2727, 0.0862, 0.9246]], "relaxed_in": "r²SCAN", "starting_structure": "a calculated one from the Materials Project"}, "ground_state": {"method": "r²SCAN", "program": "our DFT code", "energy_above_hull_meV_per_atom": 82, "magnetic_order": "antiferromagnetic"}, "notes_on_the_results": {"notes": ["The remaining notes are on the crystal's structure and ground state.", "Calculated moments can open a gap as narrow as this crystal's in one that is really a metal, as r²SCAN's do in TaSe₂, though a real gap may also be wider."]}, "run_times": {"this_property": ["Our DFT code, r²SCAN single point with density of states, 2 runs (16 atoms, 144 k-points, 880-point k-mesh for the density of states, spin-polarised): 3.6 to 3.9 min each on 16 vCPUs (AMD EPYC).", "Of these, the runs added for the analysis of the shells (methods run: r²SCAN) used 58 vCPU-minutes.", "Of these, the runs added for the analysis of the band edges (methods run: r²SCAN) used 63 vCPU-minutes.", "A calculation may also rest on runs that weren't added for it."]}}